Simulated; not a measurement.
{"formula": "C7H5KOS", "space_group": "C2/c", "property": "lattice thermal conductivity", "of": {"temperature_K": 300}, "method": {"name": "the phonons' Boltzmann equation with three-phonon, four-phonon and isotope scattering, and wave-like tunnelling between branches, on forces from r²SCAN+rVV10", "program": "The DFT code, phono3py 4.13 and FourPhonon 1.3, with our own scripts for the force constants", "known_error": "In our tests near 300 K, some in PBEsol, crystals that were too anharmonic for this method or had imaginary modes came out at 0.3 to 4 times the measured value."}, "notes": ["An element's sites are numbered in the order in which the structure lists them.", "Wavevectors q are in the reciprocal axes of the conventional cell.", "The remaining notes are on the crystal's structure and ground state.", "The gap in r²SCAN+rVV10 is typically 20 to 30% too narrow, by our tests."], "caution": "Some of these results are doubtful; see the notes after them.", "structure": {"cell": {"a": 30.821, "b": 4.013, "c": 11.699, "beta": 98.32}, "sites": [["K", "8f", 0.0409, 0.1399, 0.1361], ["H", "8f", 0.1144, 0.4316, 0.7409], ["H", "8f", 0.1514, 0.0906, 0.5675], ["H", "8f", 0.1844, 0.4027, 0.1803], ["H", "8f", 0.2228, 0.0669, 1.0094], ["H", "8f", 0.2395, 0.087, 0.3149], ["C", "8f", 0.0861, 0.4291, 0.4501], ["C", "8f", 0.1281, 0.3371, 0.4079], ["C", "8f", 0.1377, 0.4236, 0.2989], ["C", "8f", 0.1592, 0.1586, 0.4831], ["C", "8f", 0.1775, 0.3322, 0.2654], ["C", "8f", 0.199, 0.0702, 0.45], ["C", "8f", 0.2083, 0.1563, 0.3409], ["O", "8f", 0.0819, 0.3536, 0.551], ["S", "8f", 0.0451, 0.3681, 0.8594]], "relaxed_in": "r²SCAN+rVV10", "starting_structure": "a measured one from the Crystallography Open Database"}, "values": {"conductivity_W_per_m_K": null}, "ground_state": {"method": "r²SCAN+rVV10", "program": "dft", "energy_above_hull_meV_per_atom": 159, "magnetic_order": "none"}, "notes_on_the_results": {"notes": ["The conductivity isn't settled, since the calculation gives its phonons a mean width of 17.4% of their frequencies, counting none as over 100%, which is too wide for the method, whose limit is 8%. That width may be the method's error, since the crystal has stiff bonds, with phonons up to 3188 cm⁻¹, and where such bonds swing, as in a molecular ion, this method can overstate four-phonon scattering. Without four-phonon scattering, whose calculated rates are unsure once they are so high, the mean width would be 4.0%. The fitted force constants give no imaginary phonon.", "The mesh of phonons is too coarse for it. Much of the heat would pass by tunnelling between modes, which this method overestimates in a crystal of weakly bound layers, chains or molecules. The solution itself came to 1.97 W/(m K), as a mean over directions. That and the figures below may be far off, and count as no values. In our tests, crystals that were too anharmonic mostly came out at 0.4 to 0.9 times their measured conductivities, but CuI at 4 times. The force constants were fitted to the forces in 70 randomly displaced supercells, with Born charges found by perturbation theory with r²SCAN.", "By direction, the solution came to 1.47 W/(m K) along a, 1.00 along b and 3.44 along c. The lowest isn't settled, since much of it is tunnelling between modes, which this method overestimates across weakly bound layers or chains.", "The heat capacity is 1.50 MJ/(m³ K). In displacements as large as classical thermal motion's, the cubic forces are 13% of the harmonic ones. The strongest bonds set that figure, which says little of a loosely held atom. Over all the modes, most of which carry little heat, the phonons' widths are on average 17.4% of their frequencies, and would be 4.0% without four-phonon scattering. Four-phonon collisions make 45% of the scattering of those that carry the heat.", "Half of the heat is carried by phonons below 41 cm⁻¹, and nine tenths below 103, in a spectrum that reaches 3188 and whose widest gap runs from 1622 to 3140. Half is carried by free paths of over 1.3 nm, in modes that hold 1.6% of the heat capacity. Half is carried by phonons that are faster than 1.3 km/s, and half by those that live longer than 1.1 ps. These medians follow whichever modes still carry the heat, so more scattering can raise them.", "By frequency, in steps of 20 cm⁻¹ from zero, the shares of the heat are 20, 29, 19, 16, 6, 3, 2 and 2%, with 4% above 160. By branch, counted from the lowest at each wavevector, the first 6 carry 16, 20, 9, 2, 3 and 2%, and the other 174 together 46%.", "These are the 8 modes with the largest shares of the heat on this mesh of 90 wavevectors, each with its number of equivalent wavevectors, its frequency, speed and lifetime, and their joint share: branch 3 at q = (1/3, 0, 0), ×2, 15 cm⁻¹, 4.0 km/s, 5.7 ps, 5.3%; branch 2 at q = (1/3, 0, −1/3), ×2, 20 cm⁻¹, 2.2 km/s, 4.3 ps, 5.1%; branch 2 at q = (0, 0, 1/3), ×2, 18 cm⁻¹, 2.0 km/s, 3.1 ps, 3.2%; branch 1 at q = (1/3, 1/5, 0), ×4, 28 cm⁻¹, 1.4 km/s, 1.9 ps, 2.8%; branch 1 at q = (1/3, 0, 0), ×2, 5 cm⁻¹, 1.3 km/s, 23 ps, 2.2%; branch 7 at q = (1/3, 1/5, 0), ×4, 51 cm⁻¹, 1.4 km/s, 1.4 ps, 2.1%; branch 2 at q = (2/3, 0, −1/3), ×2, 24 cm⁻¹, 1.8 km/s, 2.9 ps, 1.9%; branch 1 at q = (0, 1/5, 0), ×2, 28 cm⁻¹, 1.3 km/s, 2.5 ps, 1.9%. The modes nearest Γ also stand for the longer waves that the mesh misses, so their shares, and those of the lowest frequencies, depend on the mesh. The four-phonon rates are sampled at random, so the lifetime and share of a mode that is scattered mostly that way can be far off.", "It would be 7% higher without four-phonon scattering, the same with one isotope of each element, and the same by relaxation times. Tunnelling between modes gives 96% of it, or 1.9 W/(m K), which is left out of the shares of the heat above. In grains of 100 nm, whose walls scatter every phonon, it is 1.97 W/(m K), or 100% as much. That includes 1.9 W/(m K) of tunnelling, which was calculated again with the walls' scattering added to the modes' widths. Of the heat in those grains, tunnelling aside, half is carried below 42 cm⁻¹ and nine tenths below 104, and the lowest three branches carry 46%. Tunnelling isn't calculated again for the mean values without four-phonon scattering and with one isotope of each element, but is held at 1.9 W/(m K).", "By the fitted force constants, the lowest optical mode at Γ is 35 cm⁻¹, with 74% of its kinetic energy on C (17% on C7 and 15% on C6); and the lowest mode of the waves that double the cell, at the zone-boundary point q = (1, 0, 0), is 11 cm⁻¹, moving the atoms mostly along c, with 40% of its kinetic energy on C, 27% on K and 22% on S. Under 40 cm⁻¹ the fit can be off by tens of cm⁻¹, and can hide a weak instability. A mode can be low because its atoms are heavy, so these shares needn't show which atom is held most loosely.", "At 300 K its phonons are strongly damped. Heat then also shifts their frequencies, which is left out, and can change the value by a third or more. The widths and the four-phonon share may be too high, and the conductivity too low, since the crystal has stiff bonds, with phonons up to 3188 cm⁻¹, and where such bonds swing, as in a molecular ion, this method can overstate four-phonon scattering. Hydrogen's zero-point motion is large, and its effect on the force constants is left out. In our test, r²SCAN gave LiH 1.5 times its measured conductivity, and NaH 3 times a pressed pellet's.", "In its harmonic spectrum, by frozen waves, a mode at Γ or on the zone's boundary is too soft, beside the calculation's noise, to be sure of its frequency or that it's real.", "The remaining notes are on the crystal's structure and ground state.", "Its volume ends 5% smaller than in the measured structure from which it began. The calculation leaves out thermal and zero-point expansion."]}, "run_times": {"this_property": ["Drawing of randomly displaced supercells: 11 s on 4 vCPUs (AMD EPYC).", "r²SCAN+rVV10 single point, 74 runs: from 9 s (180 atoms, 1 k-point) to 58 s (300 atoms, 3 k-points) on 16 vCPUs, summing to 27 min.", "r²SCAN DFPT permittivity and Born charges with their ground state (60 atoms, 40 k-points, further k-points of its own for the field's response): 54 s on 16 vCPUs (Intel Xeon).", "phono3py and FourPhonon, phonon Boltzmann transport with three-phonon scattering and randomly sampled four-phonon processes, after a fit of force constants to given forces (60 atoms, 90 three-phonon q-points): 31 min on 32 vCPUs (Intel Xeon).", "Together these used 24 vCPU-hours."]}}